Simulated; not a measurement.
{"formula": "C8H6N6NiZn", "space_group": "C2/c", "property": "orbital make-up of the electronic states", "method": {"name": "r²SCAN+rVV10, with Löwdin's projections of the states", "program": "our DFT code", "known_error": "In our tests on 61 crystals, our DFT code and VASP agreed within 0.05 eV on a centre and 1 point on a share nine times in ten, but another choice of orbitals often changes a share by 10 to 60% of itself, and typically moves a centre by 0.1 eV, or by 0.3 for an early metal's d and 0.7 for a metal's p."}, "notes": ["Our DFT code projects the states on free atoms' orbitals, made orthogonal by Löwdin's method, and our own script averages over energy, so counts and shares are approximate.", "A shell's centre is the mean energy of the middle 80% of its filled states, over all its element's atoms, and its marks are the means around their 10% and 90% points. Its count includes its share of the bonds, so a formally empty shell has one too.", "What a shell has below the lowest energy that is counted, as in the 2s bands of N, O and F, is left out, so its count can be short.", "In our tests against measurement (in arXiv:1505.05245 and arXiv:2007.11150), r²SCAN put the d states of Zn and Cd 1.6 to 3.2 eV too high.", "Energies are from the valence-band top, and states are counted down to −12 eV, or −17 for Zn 3d. A shell may have gaps between its marks, so its centre is a mean and needn't be a level. Weight in a distant band can pull a mark far out, and the centre too.", "The shares of the highest filled and the lowest empty state are means over any states that are degenerate with them. Those within 0.3 eV can differ, since a flatter band nearby can outweigh that state.", "The rest of the states lies in shells that aren't named, such as most elements' outer s, or in no orbital, as between the atoms. Most metals' empty p shells aren't projected on, so their neighbours' counts and shares take in part of that weight.", "The remaining notes are on the crystal's structure and ground state.", "The gap in r²SCAN+rVV10 is typically 20 to 30% too narrow, by our tests."], "caution": "The crystal's structure or ground state is in some doubt; see the notes after the results.", "values": {"filled_shells": {"Zn 3d": {"electrons_per_atom": 9.9, "centre_eV": -5.45, "lower_mark_eV": -7.4, "upper_mark_eV": -3.2}, "Ni 3d": {"electrons_per_atom": 8.6, "centre_eV": -1.59, "lower_mark_eV": -5.3, "upper_mark_eV": 0.0}, "C 2p": {"electrons_per_atom": 2.6, "centre_eV": -4.6, "lower_mark_eV": -7.0, "upper_mark_eV": -2.5}, "N 2p": {"electrons_per_atom": 3.7, "centre_eV": -3.67, "lower_mark_eV": -7.3, "upper_mark_eV": -2.2}, "H 1s": {"electrons_per_atom": 0.6, "centre_eV": -5.37, "lower_mark_eV": -7.1, "upper_mark_eV": -2.5}}, "shares_within_0.3_eV_of_the_valence_band_top_percent": {"Ni 3d": 83, "C 2p": 5, "N 2p": 3, "the rest": 9}, "shares_within_0.3_eV_of_the_conduction_band_bottom_percent": {"C 2p": 29, "Ni 3d": 23, "N 2p": 18, "the rest": 30}, "shares_of_the_highest_filled_state_percent": {"Ni 3d": 82, "C 2p": 5, "N 2p": 3, "the rest": 9}, "shares_of_the_lowest_empty_state_percent": {"C 2p": 41, "N 2p": 30, "Ni 3d": 8, "the rest": 21}}, "structure": {"cell": {"a": 12.521, "b": 7.524, "c": 12.266, "beta": 100.28}, "sites": [["Zn", "4e", 0, 0.143, 0.25], ["Ni", "4c", 0.25, 0.25, 0], ["C", "8f", 0.1248, 0.2916, 0.6108], ["C", "8f", 0.1319, 0.3609, 0.5026], ["C", "8f", 0.1544, 0.111, 0.9078], ["C", "8f", 0.159, 0.2453, 0.1006], ["N", "8f", 0.0946, 0.019, 0.8508], ["N", "8f", 0.0992, 0.2417, 0.1626], ["N", "8f", 0.138, 0.419, 0.4166], ["H", "8f", 0.0533, 0.3463, 0.6384], ["H", "8f", 0.1975, 0.3284, 0.6696], ["H", "8f", 0.1191, 0.147, 0.6073]], "relaxed_in": "r²SCAN+rVV10", "starting_structure": "a measured one from the Crystallography Open Database"}, "ground_state": {"method": "r²SCAN+rVV10", "program": "our DFT code", "energy_above_hull_meV_per_atom": 272, "magnetic_order": "none"}, "notes_on_the_results": {"notes": ["The remaining notes are on the crystal's structure and ground state.", "Its volume ends 7% smaller than in the measured structure from which it began."]}, "run_times": {"this_property": ["Our DFT code, r²SCAN+rVV10 single point with density of states (44 atoms, 48 k-points, 405-point k-mesh for the density of states): 73 s on 16 vCPUs (AMD EPYC)."]}}